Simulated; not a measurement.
{"formula": "TiNbRhIr", "space_group": "I-4m2", "property": "magnetic ground state among collinear orders", "method": {"name": "r²SCAN", "program": "dft", "known_error": "On metals with no moment on V to Ni or in an f shell in our tests, it told rightly whether a magnet has a net moment or is an antiferromagnet in 4 of 7, gave moments to 7 of 18 that have no magnetic order, and made weak magnets' moments several times too large. Its competing phases and elements may have used any of our builds. Put on one zero, their energies agreed within 0.13 meV per atom in nine of ten, but about one magnetic run in fifty ended in another state."}, "notes": ["The moments are spins alone, and a site's is that within a sphere whose radius is about 0.4 of its atom's shortest bond.", "The values with spin–orbit coupling rest on a further run, with no atom moved and the spins started along c. All the others leave it out."], "caution": "Some of these results are doubtful; see the notes after them.", "structure": {"cell": {"a": 4.094, "c": 7.33}, "sites": [["Ti", "2a", 0, 0, 0], ["Nb", "2b", 0, 0, 0.5], ["Rh", "2c", 0, 0.5, 0.25], ["Ir", "2d", 0, 0.5, 0.75]], "relaxed_in": "r²SCAN", "starting_structure": "a calculated one from the Alexandria database"}, "values": {"magnetic_order": "antiferromagnetic", "kind_of_order_is_decided_in_this_method": false, "net_moment_μB_per_formula_unit": 0.0, "site_moments_μB": {"Ti": [0.3, -0.3], "Nb": [0.19, -0.19]}, "with_spin_orbit": {"sizes_of_spin_moments_μB": {"Ti": 0.29, "Nb": 0.18}}, "without_it_on_the_same_k_points": {"sizes_of_spin_moments_μB": {"Ti": 0.29, "Nb": 0.18}}, "list_of_orders": [{"order": "the ground state's order (spins opposed in all of the Nb–Ti pairs at 3.67 Å and none of the Ti–Ti pairs at 4.09 Å)", "energy_meV_per_magnetic_atom": -7.0}, {"order": "parallel spins (0.1 μB on Nb)", "energy_meV_per_magnetic_atom": -4.2}, {"order": "spins opposed in half of the Ti–Ti pairs at 4.09 Å (no moment on Nb)", "energy_meV_per_magnetic_atom": -3.9}, {"order": "no moments", "energy_meV_per_magnetic_atom": 0}]}, "ground_state": {"method": "r²SCAN", "program": "dft", "energy_above_hull_meV_per_atom": 93}, "notes_on_the_results": {"notes": ["By their coarse meshes of k-points, the list's energies can be several meV off.", "The magnetic order is undecided, since the lowest states are too close to rank with confidence. One of them has a net moment of 0.6 μB per formula unit, and the values are for another. Spins are parallel out to 2.89 Å, and opposed in all of the Nb–Ti pairs at 3.67 Å and in none of the Nb–Nb pairs at 4.09 Å. The spins form alternating (001) layers, 3.7 Å apart. DFT often gives a metal weak moments that the real one lacks, so this one's may not be real.", "This is the lowest state found from 11 collinear starts. The list's distances and energies, per Ti or Nb atom, are from rougher runs with fewer k-points, on the structure relaxed from parallel spins. With the two compared states relaxed and with the full k-points, this state lies 1.2 meV per Ti or Nb atom below parallel spins. The list leaves out further states, from −1.5 up."]}}